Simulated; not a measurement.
{"formula": "Li2CuBr3", "space_group": "Imm2", "property": "relaxed structure and formation energy", "method": {"name": "r²SCAN", "program": "dft", "known_error": "On oxides and halides in our tests, it missed measured formation enthalpies by 0.07 eV per atom and volumes by 1% on average. Its competing phases and elements may have used any of our builds. Put on one zero, their energies agreed within 0.13 meV per atom in nine of ten, but about one magnetic run in fifty ended in another state."}, "notes": ["A learned potential took the relaxation's first steps, and DFT finished it. No distortion of lower symmetry was looked for, except any that an order of spins or orbitals brings, so the crystal may be unstable against one.", "The hull is built from a list of measured and predicted phases of these elements, in the same method. Most of those were relaxed by a learned potential and then loosely by DFT, which in a few left the potential's cell as it was.", "In our tests the cohesive energies of 22 transition metals missed by 0.4 eV per atom on average, and a compound carries its elements' errors in proportion.", "A label such as Br1 counts that element's sites, in the structure's order.", "The formation energy is relative to bcc Li, fcc Cu and solid Br₂.", "r²SCAN binds monovalent Cu in halides too weakly against divalent Cu and the metal, by 0.3 to 0.5 eV for each Cu atom in our tests against measurement. So it makes the real CuCl, CuBr and CuI unstable, and halides with less Cu too stable.", "r²SCAN puts Cu's and Ag's filled d levels too high, so such a compound's gap is typically 1 to 2 eV too narrow, and can close."], "values": {"formation_energy_eV_per_atom": -1.265, "energy_above_hull_meV_per_atom": 23, "cohesive_energy_eV_per_atom": 3.11, "band_gap_eV": 2.5, "gap_is_direct": true, "least_direct_gap_eV": 2.5, "density_g_per_cm3": 3.64, "volume_Å3_per_atom": 24.09, "magnetic_order": "none", "dimensions_of_bonding": 3, "is_polar": true, "nearest_neighbours_Å": {"Cu–Br": 2.46, "Li–Br": 2.52}, "neighbours": {"Li": "4 Br (2 at 2.52 and 2 at 2.53 Å) [LiBr₄ tetrahedron]", "Cu": "4 Br at 2.46 Å [CuBr₄ tetrahedron]", "Br1": "2 Cu at 2.46 Å and 2 Li at 2.53 Å", "Br2": "1 Cu at 2.46 Å and 3 Li (2 at 2.52 and 1 at 2.53 Å)"}, "lowest_mixture_of_other_formulas": [{"formula": "LiBr", "space_group": "P6_3mc", "share_of_atoms": 0.667, "formation_energy_eV_per_atom": -1.743, "structure_is_from": "the Materials Project"}, {"formula": "Cu3Br4", "space_group": "P-43m", "share_of_atoms": 0.292, "formation_energy_eV_per_atom": -0.432, "structure_is_from": "OQMD"}, {"formula": "Cu", "share_of_atoms": 0.042}], "energy_above_that_mixture_meV_per_atom": 23}, "structure": {"cell": {"a": 4.091, "b": 12.259, "c": 5.764}, "sites": [["Li", "4d", 0, 0.3347, 0], ["Cu", "2a", 0, 0, -0.0001], ["Br", "2b", 0, 0.5, 0.7375], ["Br", "4d", 0, 0.1641, 0.754]], "relaxed_in": "r²SCAN", "before_relaxation": {"source": "a calculated one from the Alexandria database", "space_group": "Imm2", "cell": {"a": 4.115, "b": 12.384, "c": 5.841}, "sites": [["Li", "4d", 0, 0.3339, 0], ["Cu", "2a", 0, 0, 0.0044], ["Br", "2b", 0, 0.5, 0.7383], ["Br", "4d", 0, 0.1637, 0.7544]]}}, "notes_on_the_results": {"notes": ["Through its 4 Br, Li shares corners with 7 Li (Li–Br–Li 106 to 109°) and 5 Cu. Through its 4 Br, Cu shares corners with 10 Li and 2 Cu (Cu–Br–Cu 112°).", "The LiBr in the mixture lies 7 meV per atom below its usual form, which is in space group Fm-3m (COD 9008664).", "Learned potentials relaxed some other structures of this formula and put them higher, and DFT didn't calculate them. The nearest is in space group Pnma, and is estimated to lie about 70 meV per atom higher.", "The relaxed crystal is itself among the listed phases, one from Alexandria.", "No moments survive from a start with parallel spins.", "The band gap is direct, at Γ."]}, "run_times": {"relaxation_and_ground_state": ["The learned potential PET-MAD, first guess at the structure, which DFT may not use (6 atoms): 17 s on 4 vCPUs (AMD EPYC).", "r²SCAN single point, 2 runs (6 atoms): 15 s (64 k-points, spin-polarised) and 16 s (243 k-points) on 4 vCPUs (Intel Xeon).", "r²SCAN relaxation (6 atoms, 64 k-points, 4 steps): 10 s on 4 vCPUs (Intel Xeon).", "r²SCAN single point with band energies, 2 runs (6 atoms, 64 k-points): 12 s (bands at 5 k-points) and 21 s (bands at 91 k-points) on 4 vCPUs (Intel Xeon).", "Together these used 6.1 vCPU-minutes."]}}